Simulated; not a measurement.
{"formula": "K4RuO4", "space_group": "I4/m", "property": "magnetic ordering temperature, exchange couplings and magnons", "method": {"name": "r²SCAN fit to collinear orders' energies, with a classical Monte Carlo", "program": "The DFT code and UppASD 6.0.2", "known_error": "On insulators in our tests, it came within a quarter of the measured ordering temperature for 8 of 17, and was mostly too high."}, "notes": ["These values belong to the calculated collinear order, which may well not be the real one, and another order would have others.", "The couplings are from the energies of collinear orders, with the relaxed crystal held. 12 runs were made, in cells of up to 36 atoms. The k-meshes have 27 to 75 points.", "The model leaves out anisotropy, which can hold a collinear order against a small gain.", "The Curie–Weiss temperature is much rougher than an ordering temperature, and can have the wrong sign where couplings compete.", "A coupling's neighbours are the number of such pairs that an atom of its first site has, on average.", "With the same couplings, quantum spins S would have mean-field and Curie–Weiss temperatures (S + 1)/S times as large as these classical ones.", "The remaining notes are on the crystal's structure and ground state.", "r²SCAN can choose the wrong magnetic order, or give one to a crystal that really has none."], "caution": "Some of these results are doubtful; see the notes after them.", "values": {"neel_temperature_K": null, "mean_field_temperature_K": null, "curie_weiss_temperature_K": -15, "model_keeps_the_order": false, "magnon_bandwidth_meV": null, "mean_spins_with_what_they_induce_μB": {"Ru": 2.0}, "chief_couplings": [{"pair": "Ru–Ru", "distance_Å": 5.39, "neighbours": 2, "spins": "opposed", "J_meV": -2.06}, {"pair": "Ru–Ru", "distance_Å": 6.12, "neighbours": 8, "spins": "half opposed", "J_meV": 0.06}, {"pair": "Ru–Ru", "distance_Å": 7.77, "neighbours": 4, "spins": "half opposed", "J_meV": -0.04}]}, "structure": {"cell": {"a": 7.771, "c": 5.388}, "sites": [["K", "8h", 0.2052, 0.4074, 0], ["Ru", "2a", 0, 0, 0], ["O", "8h", 0.0742, 0.7676, 0]], "relaxed_in": "r²SCAN", "starting_structure": "a calculated one, made by putting other elements into a structure from the Materials Project or the Crystallography Open Database and relaxing it with the learned potential PET-OMat"}, "ground_state": {"method": "r²SCAN", "program": "dft", "energy_above_hull_meV_per_atom": 0, "magnetic_order": "antiferromagnetic"}, "notes_on_the_results": {"notes": ["They are fitted to E = −Σ J e·e over pairs of unit vectors, so a positive J favours parallel spins. There are 3 couplings, out to 7.8 Å, which take in those of longer bonds. The fit misses the energies by 0.00 meV per spin, where those energies span 4.5 meV per spin.", "All of one atom's couplings add up to: Ru +4.11 meV. In such a sum each counts as positive where it favours this order. In the model, parallel spins lie 3.9 meV per spin above this order, with the structure held.", "Cooled in UppASD, the model ends in a spiral or canted state, 0.08 meV per spin below this order. That gain is 3.5% of the cooled state's energy. In that state the Ru–Ru pairs at 6.12 Å that are opposed in this order have a mean cosine of 0.00, and the Ru–Ru pairs at 6.12 Å that are parallel in this order have a mean cosine of 0.00.", "In a classical Monte Carlo (UppASD) the cooled state orders at 4.2 K, against 17 K in mean field. Since that state isn't the collinear order that was calculated, neither of its temperatures is given as a value.", "The remaining notes are on the crystal's structure and ground state.", "Without a U, the gap in r²SCAN of a compound with moments on an open d shell can be several times too narrow.", "The ground state leaves out spin–orbit coupling, which is strong on Ru, and can change or remove the moments, and with them the order and any gap."]}, "run_times": {"this_property": ["r²SCAN single point, 10 runs (spin-polarised): from 8 s (36 atoms, 3×3×3 k-mesh) to 32 s (36 atoms, 36 k-points) on 16 vCPUs, summing to 3.0 min.", "r²SCAN single point, 2 runs (18 atoms, 54 k-points, spin-polarised): 23 to 29 s each on 4 vCPUs (Intel Xeon).", "UppASD, classical Heisenberg Monte Carlo temperature scan with the model's ground state (2 spins and 14 couplings per cell, supercells of some thousands of spins): 27 s on 16 vCPUs (AMD EPYC).", "Together these used 59 vCPU-minutes."]}}